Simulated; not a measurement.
{"property": "hyperfine couplings of a paramagnetic defect, as ESR and ENDOR would see them", "host": "α-quartz SiO₂", "formula": "SiO2", "defect": "Ge on a site of Si next to a vacancy of O", "symbol": "Ge_Si–v_O", "charge": 1, "spin_S": "1/2", "method": "Every coupling is calculated by DFT, and not measured, in the plane-wave PAW program VASP 6.6.1 (a patched build), with the tensors as in Szász, Hornos, Marsman and Gali (Phys. Rev. B 88, 075202). Each is under its method's name: the screened hybrid HSE06; DD-PBE0, an unscreened hybrid with a share of 1/ε∞ = 0.417 of exact exchange (with ε∞ from r²SCAN in our DFT code); the meta-GGA r²SCAN; or the GGA PBEsol. With less exact exchange a trapped carrier tends to spread further. The cell has 144 sites, on r²SCAN's lattice from our DFT code, with the Γ point alone, a cutoff of 400 eV and the PAW files Ge_d_GW, O and Si_GW. The starting structure and the spin came from an earlier search over sites, shapes and spins, in r²SCAN and HSE06 in our DFT code. HSE06 relaxed it at that spin, aiming at forces under 0.05 eV/Å. Each method was then made self-consistent at that one structure and spin, from HSE06's orbitals. The contact term includes VASP's perturbative term for the core's polarisation at O, which VASP finds with a GGA's potential in every method. It leaves out the frozen core's polarisation at Ge and Si. The calculation is scalar-relativistic, with no spin–orbit coupling, and so has no g shift and no orbital term. It has no vibrations either. Nuclear spins, moments and abundances are from EasySpin's table, after Stone (IAEA INDC(NDS)-0658 and 0650).", "lab_check": "For nuclei other than transition-metal guests' own, the method passed its check against 73 measured couplings of 45 centres: HSE06's median error in a coupling's size was 7%, with 65 within 30%. DD-PBE0's was 7%, r²SCAN's 10% and PBEsol's 19%. HSE06's median error in 16 measured quadrupole couplings' sizes was 8%, and 58 of 71 centres had the point group of their source's model. Signs weren't checked, and many of the measured values were read from abstracts or from others' tables. Another 8 measured centres have no finished calculation.", "known_error": "In tests in HSE06 on a few centres, the largest coupling of the atom with the most spin changed by up to 7% in a cell twice as large (5 centres, in SiC, AlN, Si₃N₄ and HfO₂), by up to 3% with a higher cutoff and finer grids (9 centres), and by under 1% when relaxed further (10). In the first two of those tests, weaker couplings changed by up to 11% and 6%. All of those were at the Γ point. For five more centres in smaller cells of InGaZnO₄, In₂O₃ and ZnO, three of them at a mean-value point, the higher cutoff and finer grids changed none by over 4%. In narrower gaps the spin reaches further, and the errors are larger: for Se⁺ in Si, in PBEsol, 512 sites on a mesh changed the nearest Si's coupling by about 20%, and a weaker one by over a factor of two. Each PAW file was tested on a few small radicals or free ions, against all-electron X2C in PySCF in the same functional, with the coupling's operator by our own code. Each isotope below has VASP's error in a for the worst test with s-like spin, and for the worst with pure p or d spin, whose a comes from polarisation alone, where there was such a test. Those errors are percentages of the all-electron HSE06 value, and a positive one lies on the side away from zero. With p or d spin, much of r²SCAN's and PBEsol's difference from HSE06 in a is this error in the core's treatment, so b and the atoms' spins compare the functionals more fairly. The field gradients weren't tested in that way. Quadrupole couplings of B, Zn, Ga, Ge and In may be somewhat off. Searching 61 defects again, with three times the random moves, found a lower state at 7 of their 183 stable charges (4%).", "definitions": "Couplings are for H = S·A·I, with the state's whole spin S, and include the sign of the isotope's magnetic moment. The isotropic part a is the contact term. The axial part b is half of the dipolar principal value of largest size, so an axial tensor has a + 2b along its axis and a − b across it. At g = 2, 28.0 MHz splits a line by 1 mT. Vzz is the electric field gradient's principal value of largest size, and η is |Vxx − Vyy|/|Vzz|. In the methods other than HSE06, b and Vzz are from the principal values whose axes lie nearest to HSE06's. An atom's spin is the net spin, in electrons, of all the space that is nearer to it than to any other atom, so a vacancy's is shared among its neighbours. The parts by angular momentum are those within its PAW sphere, which misses much of a diffuse orbital and can take in some of a neighbour's. Places are in Å from the defect's middle. They and the axes are in the Cartesian frame of the primitive cell below. A small v is a vacancy.", "notes": ["In the search this charge was never the lowest, at any Fermi level in the gap, so it would be seen only out of equilibrium, as after light or irradiation."], "structure_in_HSE06": {"in_words": "One Si lies between the sites, with 4 O at 1.58 to 1.81 Å. One Ge lies on a 4-fold site of Si, with 3 O at 1.75 Å. A 2-fold site of O is empty, 3.04 Å from the Si and 1.50 Å from the Ge. A 4-fold site of Si is empty, 1.42 Å from the Si and 2.97 Å from the Ge. The two empty sites are 1.62 Å apart. Those two atoms are 4.37 Å apart. A host's atom between the sites, with an empty site beside it, has sometimes just swung aside, with its bonds whole.", "atoms_as_element_x_y_z_spin": ["Si -1.25 1.11 -1.43 0.00", "Ge 1.08 -1.42 1.26 0.65", "O -1.63 -0.43 -1.50 0.01", "O -1.60 1.74 -0.02 0.01", "O 0.27 1.29 -1.88 0.01", "O 2.70 -1.45 1.92 0.07", "O 1.08 -2.62 -0.02 0.09", "O 0.07 -2.06 2.54 0.12", "O -2.17 2.09 -2.65 0.00"]}, "spin_on_all_atoms_by_element": {"HSE06": {"Ge": 0.65, "O": 0.33, "Si": 0.02}, "DD-PBE0": {"Ge": 0.67, "O": 0.32, "Si": 0.02}, "r²SCAN": {"Ge": 0.63, "O": 0.35, "Si": 0.02}, "PBEsol": {"Ge": 0.6, "O": 0.37, "Si": 0.02}}, "isotopes": {"⁷³Ge": {"I": "9/2", "γ/2π_MHz/T": -1.49, "Q_barn": -0.19, "natural_abundance_percent": 7.73, "tests_on_radicals": {"with s-like spin": {"all_electron_a_in_HSE06_MHz": -209, "VASP's_error_percent": {"HSE06": -3, "r²SCAN": -4, "PBEsol": 0}}, "with pure p spin": {"all_electron_a_in_HSE06_MHz": -60.2, "VASP's_error_percent": {"HSE06": -12, "r²SCAN": -18, "PBEsol": 1}}, "VASP's_error_in_b_in_HSE06_percent": -1}}, "²⁹Si": {"I": "1/2", "γ/2π_MHz/T": -8.465, "natural_abundance_percent": 4.6832, "tests_on_radicals": {"with s-like spin": {"all_electron_a_in_HSE06_MHz": -416, "VASP's_error_percent": {"HSE06": 1, "r²SCAN": -5, "PBEsol": 2}}, "with pure p spin": {"all_electron_a_in_HSE06_MHz": -145, "VASP's_error_percent": {"HSE06": 3, "r²SCAN": -15, "PBEsol": 8}}, "VASP's_error_in_b_in_HSE06_percent": -1}}, "¹⁷O": {"I": "5/2", "γ/2π_MHz/T": -5.774, "Q_barn": -0.0256, "natural_abundance_percent": 0.038, "tests_on_radicals": {"with s-like spin": {"all_electron_a_in_HSE06_MHz": -275, "VASP's_error_percent": {"HSE06": 3, "r²SCAN": 15, "PBEsol": 6}}, "with pure p spin": {"all_electron_a_in_HSE06_MHz": -58.8, "VASP's_error_percent": {"HSE06": 5, "r²SCAN": 69, "PBEsol": 19}}, "VASP's_error_in_b_in_HSE06_percent": 2}}}, "about_the_shells": "No symmetry was imposed on the runs. The approximate point group has those of the crystal's operations that keep the nearby atoms within 0.07 Å (0.2 Å in a flexible network, if its bonds match), and the main spins and their couplings within 15%, in HSE06 or on a mesh if one was run. Spins and tensors are averaged over it, since the supercell and its k-point often have less symmetry than the defect. Where they split like nuclei by more than that, the group found is too low. A shell is the nuclei of one element that lie about as far from the defect's middle and whose principal values match within about 5% of the largest, by symmetry or by chance. Its values are their mean, and its place, neighbours and axis are those of one of them. Only the defect's own atoms, those with the most spin and the most strongly coupled are given, and none that lies nearly as close to the defect's image in the next cell. The values are for one frozen structure, whose spin can be gathered on fewer atoms than ESR finds. A real centre that hops or tunnels between like distortions shows their average, and one on another of the host's sites may differ.", "approximate_point_group": "C1", "shells": [{"nucleus": "⁷³Ge", "count": 1, "role": "the defect's own and the one with the most spin in HSE06", "place_Å": "1.08 -1.42 1.26", "neighbours": "3 O at 1.75 Å", "spin_on_each_atom": {"HSE06": 0.645, "DD-PBE0": 0.667, "r²SCAN": 0.631, "PBEsol": 0.603}, "spin_in_its_sphere_in_HSE06": {"s": 0.187, "p": 0.197, "d": 0.009}, "isotropic_a_MHz": {"HSE06": -652, "DD-PBE0": -672, "r²SCAN": -642, "PBEsol": -622}, "axial_b_MHz": {"HSE06": -23.0, "DD-PBE0": -24.2, "r²SCAN": -22.2, "PBEsol": -20.5}, "principal_values_in_HSE06_MHz": [-698, -630, -629], "axis_of_b_in_HSE06": "-0.27 0.90 -0.35", "quadrupole_coupling_eQVzz/h_MHz": {"HSE06": 14.8, "DD-PBE0": 15.8, "r²SCAN": 15.5, "PBEsol": 13.2}, "η_in_HSE06": 0.64}, {"nucleus": "²⁹Si", "count": 1, "role": "the defect's own", "place_Å": "-1.25 1.11 -1.43", "from_the_nearest_atom_with_the_most_spin_Å": 4.37, "neighbours": "4 O at 1.58 to 1.81 Å", "spin_on_each_atom": {"HSE06": 0.001, "DD-PBE0": 0.001, "r²SCAN": 0.001, "PBEsol": 0.001}, "isotropic_a_MHz": {"HSE06": 0.15, "DD-PBE0": 0.19, "r²SCAN": 0.11, "PBEsol": -0.02}, "axial_b_MHz": {"HSE06": -0.26, "DD-PBE0": -0.26, "r²SCAN": -0.26, "PBEsol": -0.26}, "principal_values_in_HSE06_MHz": [0.41, 0.41, -0.36], "axis_of_b_in_HSE06": "0.55 -0.51 0.66"}, {"nucleus": "¹⁷O", "count": 1, "place_Å": "1.08 -2.62 -0.02", "from_the_nearest_atom_with_the_most_spin_Å": 1.75, "neighbours": "1 Si at 1.61 Å and 1 Ge at 1.75 Å", "spin_on_each_atom": {"HSE06": 0.086, "DD-PBE0": 0.081, "r²SCAN": 0.088, "PBEsol": 0.094}, "spin_in_its_sphere_in_HSE06": {"s": 0.011, "p": 0.066}, "isotropic_a_MHz": {"HSE06": -93.6, "DD-PBE0": -94.9, "r²SCAN": -98.8, "PBEsol": -92.8}, "core's_part_of_a_in_HSE06_MHz": 9.49, "axial_b_MHz": {"HSE06": -13.9, "DD-PBE0": -13.3, "r²SCAN": -14.6, "PBEsol": -14.5}, "principal_values_in_HSE06_MHz": [-121, -80.0, -79.5], "axis_of_b_in_HSE06": "0.01 0.97 0.24", "quadrupole_coupling_eQVzz/h_MHz": {"HSE06": -6.5, "DD-PBE0": -6.57, "r²SCAN": -6.26, "PBEsol": -6.26}, "η_in_HSE06": 0.26}, {"nucleus": "¹⁷O", "count": 1, "place_Å": "2.70 -1.45 1.92", "from_the_nearest_atom_with_the_most_spin_Å": 1.75, "neighbours": "1 Si at 1.61 Å and 1 Ge at 1.75 Å", "spin_on_each_atom": {"HSE06": 0.071, "DD-PBE0": 0.067, "r²SCAN": 0.073, "PBEsol": 0.078}, "spin_in_its_sphere_in_HSE06": {"s": 0.01, "p": 0.055}, "isotropic_a_MHz": {"HSE06": -82.9, "DD-PBE0": -84.6, "r²SCAN": -85.9, "PBEsol": -80.5}, "core's_part_of_a_in_HSE06_MHz": 7.77, "axial_b_MHz": {"HSE06": -11.8, "DD-PBE0": -11.3, "r²SCAN": -12.4, "PBEsol": -12.4}, "principal_values_in_HSE06_MHz": [-106, -71.3, -71.0], "axis_of_b_in_HSE06": "0.75 -0.61 0.26", "quadrupole_coupling_eQVzz/h_MHz": {"HSE06": -6.63, "DD-PBE0": -6.7, "r²SCAN": -6.38, "PBEsol": -6.35}, "η_in_HSE06": 0.21}, {"nucleus": "¹⁷O", "count": 1, "place_Å": "0.07 -2.06 2.54", "from_the_nearest_atom_with_the_most_spin_Å": 1.75, "neighbours": "1 Si at 1.61 Å and 1 Ge at 1.75 Å", "spin_on_each_atom": {"HSE06": 0.12, "DD-PBE0": 0.114, "r²SCAN": 0.125, "PBEsol": 0.131}, "spin_in_its_sphere_in_HSE06": {"s": 0.005, "p": 0.103}, "isotropic_a_MHz": {"HSE06": -40.5, "DD-PBE0": -44.6, "r²SCAN": -45.6, "PBEsol": -35.7}, "core's_part_of_a_in_HSE06_MHz": 17.3, "axial_b_MHz": {"HSE06": -21.7, "DD-PBE0": -20.9, "r²SCAN": -22.8, "PBEsol": -22.3}, "principal_values_in_HSE06_MHz": [-84.0, -19.0, -18.7], "axis_of_b_in_HSE06": "0.12 0.76 -0.64", "quadrupole_coupling_eQVzz/h_MHz": {"HSE06": -6.06, "DD-PBE0": -6.15, "r²SCAN": -5.83, "PBEsol": -5.8}, "η_in_HSE06": 0.58}, {"nucleus": "²⁹Si", "count": 1, "place_Å": "2.10 -3.76 -0.53", "from_the_nearest_atom_with_the_most_spin_Å": 3.11, "neighbours": "4 O at 1.61 to 1.62 Å", "spin_on_each_atom": {"HSE06": 0.009, "DD-PBE0": 0.008, "r²SCAN": 0.009, "PBEsol": 0.01}, "spin_in_its_sphere_in_HSE06": {"s": 0.003, "p": 0.005, "d": 0.002}, "isotropic_a_MHz": {"HSE06": -28.2, "DD-PBE0": -26.0, "r²SCAN": -29.7, "PBEsol": -32.4}, "axial_b_MHz": {"HSE06": -2.32, "DD-PBE0": -2.24, "r²SCAN": -2.36, "PBEsol": -2.41}, "principal_values_in_HSE06_MHz": [-32.9, -25.9, -25.9], "axis_of_b_in_HSE06": "0.77 -0.52 -0.36"}, {"nucleus": "²⁹Si", "count": 1, "place_Å": "3.60 -1.94 3.16", "from_the_nearest_atom_with_the_most_spin_Å": 3.2, "neighbours": "4 O at 1.61 to 1.62 Å", "spin_on_each_atom": {"HSE06": 0.007, "DD-PBE0": 0.007, "r²SCAN": 0.008, "PBEsol": 0.008}, "spin_in_its_sphere_in_HSE06": {"s": 0.003, "p": 0.005, "d": 0.002}, "isotropic_a_MHz": {"HSE06": -24.8, "DD-PBE0": -23.4, "r²SCAN": -25.5, "PBEsol": -27.4}, "axial_b_MHz": {"HSE06": -2.23, "DD-PBE0": -2.17, "r²SCAN": -2.25, "PBEsol": -2.29}, "principal_values_in_HSE06_MHz": [-29.3, -22.6, -22.6], "axis_of_b_in_HSE06": "0.53 -0.11 0.84"}, {"nucleus": "¹⁷O", "count": 1, "place_Å": "1.21 -4.93 -1.18", "from_the_nearest_atom_with_the_most_spin_Å": 4.28, "neighbours": "2 Si at 1.61 Å", "spin_on_each_atom": {"HSE06": 0.004, "DD-PBE0": 0.003, "r²SCAN": 0.004, "PBEsol": 0.005}, "spin_in_its_sphere_in_HSE06": {"s": 0.001, "p": 0.003}, "isotropic_a_MHz": {"HSE06": -5.1, "DD-PBE0": -4.52, "r²SCAN": -5.85, "PBEsol": -6.39}, "core's_part_of_a_in_HSE06_MHz": 0.35, "axial_b_MHz": {"HSE06": -0.65, "DD-PBE0": -0.57, "r²SCAN": -0.75, "PBEsol": -0.84}, "principal_values_in_HSE06_MHz": [-6.41, -4.47, -4.43], "axis_of_b_in_HSE06": "-0.24 0.86 0.44", "quadrupole_coupling_eQVzz/h_MHz": {"HSE06": -5.39, "DD-PBE0": -5.48, "r²SCAN": -5.14, "PBEsol": -5.13}, "η_in_HSE06": 0.2}], "agreement_between_methods": {"about": "Each is against HSE06. The overlap is 1 − Σ|s − s′|/Σ(|s| + |s′|) over all atoms, and is 1 where their spins are the same. The counts and the mean are over the shells above that have a principal value of 5 MHz or more in HSE06, and the mean is of the changes' sizes, in the principal value whose axis lies nearest to that of HSE06's largest.", "DD-PBE0": {"overlap_of_the_atoms'_spins": 0.98, "shells_with_the_same_sign_of_a": "7 of 7", "same_strongest_shell": true, "mean_change_in_the_largest_principal_value_percent": 4}, "r²SCAN": {"overlap_of_the_atoms'_spins": 0.98, "shells_with_the_same_sign_of_a": "7 of 7", "same_strongest_shell": true, "mean_change_in_the_largest_principal_value_percent": 6}, "PBEsol": {"overlap_of_the_atoms'_spins": 0.96, "shells_with_the_same_sign_of_a": "7 of 7", "same_strongest_shell": true, "mean_change_in_the_largest_principal_value_percent": 8}}, "host_crystal": {"space_group": "P3_221", "primitive_cell_Å": ["4.9192 0.0000 0.0000", "-2.4596 4.2602 0.0000", "0.0000 0.0000 5.4160"], "supercell_matrix": [[-2, 1, 0], [-2, -3, 0], [2, 1, 2]], "nearest_image_Å": 13}, "run_times": ["a rough start in PBEsol or PBEsol+U, an HSE06 relaxation, and the couplings in HSE06 and then in the three other methods, in VASP (143 atoms): 3,669 s on 16 vCPUs (Intel Xeon)."]}